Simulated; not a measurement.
{"material": "amorphous In₃₄Sn₂₉Zn₂₉Zr₈ oxide", "family": "amorphous oxide semiconductors", "design": {"base": "In", "second": "Zn", "second_percent": 29, "third": "Sn", "third_percent": 29, "fourth": "Zr", "fourth_percent": 8}, "nominal_atomic_percent": {"In": 13.39, "O": 60.63, "Sn": 11.42, "Zn": 11.42, "Zr": 3.15}, "method": "One cell of this glass, which learned potentials quenched from the melt and DFT then relaxed. One cell's values scatter about the glass's. Springs kept the hot anions from pairing. So fast a quench leaves more disorder than a real glass has, and the composition may really crystallise or unmix. VASP then calculated the cells in r²SCAN+rVV10 at one k-point, without spin. A cell counts as relaxed if no force is over 0.15 eV/Å. A learned potential proposes how the ions follow a strain or a field, and directions in which it slides are pinned. That can leave one cell's modulus a fifth too high. The moduli are Voigt's averages, an upper bound. Neighbours are counted within 1.32 times the cation's usual distance to its three nearest anions, and their means are over the cations. The mean bond length averages each kind of bond's median. The formation energy is from the elements' crystals and molecules, whose runs had their own cutoff and k-meshes, with no correction. The electrons' responses are plain r²SCAN's. ε∞ is from our DFT code, by perturbation theory on a 3×3×3 mesh, with the cells as VASP had relaxed them. The ions' part of κ is VASP's, with Born charges from a finite field at one k-point. The spectrum is VASP's, of independent electrons on a 3×3×3 mesh, with the empty bands raised by HSE06's shift. Tauc's line is fitted where α is 30,000 to 200,000 per cm, and no gap is given where it ends well below the cells' lowest transitions. The index is at 633 nm, from our DFT code's ε∞, with that spectrum's dispersion.", "check_against_measurements": {"summary": "Against measurements on dense films and bulk glasses of oxides and oxynitrides, this method's mean error, and its root-mean-square error in a change, were: density 1% low and 5% (45 cases); Young's modulus 18% low and 21% (29 cases); index 1% high and 3% (34 cases); dielectric constant κ 3% low and 37% (76 cases); Tauc gap 13% low and 23% (31 cases, and 1 with no value). Over amorphous materials of all sorts, they were 1% high and 2% for 50 bond lengths, and 1% high and 13% for 53 coordination numbers. No formation energy or thermal conductivity was compared. Those cases had ε∞ from VASP's finite field at one k-point, so the index and κ with our DFT code's ε∞ haven't been compared with measurements.", "properties": {"density": {"bar": "met", "least_change_taken_as_resolved": "12%"}, "Young's modulus": {"bar": "missed, with an error in a change of 21% (23% among films), against a bar of 11% and 64% for predicting no change", "least_change_taken_as_resolved": "26%"}, "refractive index": {"bar": "missed, with an error in a change of 4.1% among films, against a bar of 3.5% and 19% for predicting no change", "least_change_taken_as_resolved": "7%"}, "dielectric constant κ": {"bar": "missed, with an error in a change of 37% (45% among films), against a bar of 15% and 90% for predicting no change", "least_change_taken_as_resolved": "57%"}, "mean bond length": {"bar": "missed, with an error in a change of 2.7% among films, against a bar of 2% and 22% for predicting no change", "least_change_taken_as_resolved": "4%"}, "mean coordination number": {"bar": "missed, with an error in a change of 13% (15% among films), against a bar of 10% and 69% for predicting no change", "least_change_taken_as_resolved": "17%"}}}, "atoms_in_the_cell": {"In": 14, "O": 63, "Sn": 12, "Zn": 12, "Zr": 3}, "density_g_per_cm3": 6.521, "youngs_modulus_gpa": 103.726, "mean_coordination": 5.463, "mean_bond_length_angstrom": 2.092, "formation_energy_ev_per_atom": -1.901, "static_dielectric_constant": 17.458, "refractive_index": 2.155, "bulk_modulus_gpa": 106.041, "shear_modulus_gpa": 38.791, "electronic_dielectric_constant": 4.416, "hse06_gap_between_levels_at_gamma_ev": 2.108, "failures": [], "structure_from_the_learned_potential": {"cubic_cell_side_angstrom": 10.924, "positions_angstrom": {"In": [[6.76, 10.321, 10.889], [10.4, 0.597, 4.725], [5.278, 9.866, 4.235], [4.472, 7.882, 0.733], [5.475, 9.774, 7.509], [1.574, 5.062, 7.241], [0.13, 7.834, 4.523], [2.255, 4.729, 1.249], [7.297, 7.381, 9.854], [7.348, 2.052, 5.716], [4.322, 5.321, 9.05], [8.087, 8.943, 5.546], [2.558, 2.368, 3.794], [8.438, 5.358, 5.047]], "O": [[7.233, 9.232, 3.651], [9.001, 3.501, 9.065], [1.574, 0.106, 0.114], [6.121, 8.418, 6.066], [6.076, 3.538, 5.009], [4.825, 8.164, 3.012], [7.057, 9.397, 8.993], [1.44, 10.041, 6.481], [9.863, 9.533, 4.386], [3.819, 1.773, 10.573], [6.662, 6.201, 4.352], [0.034, 5.927, 8.609], [0.162, 0.49, 2.667], [4.988, 0.394, 8.839], [6.347, 2.605, 7.597], [8.533, 1.393, 4.098], [5.764, 0.67, 3.083], [6.254, 1.525, 0.641], [0.336, 2.865, 10.861], [1.923, 8.829, 3.452], [0.748, 8.686, 8.812], [5.257, 6.954, 9.936], [9.355, 7.97, 9.981], [0.244, 4.368, 5.8], [9.343, 4.656, 3.333], [1.18, 6.299, 3.623], [1.214, 1.549, 5.231], [9.02, 5.39, 0.175], [3.329, 3.912, 7.714], [3.459, 7.58, 5.642], [6.658, 8.286, 0.834], [4.681, 10.259, 0.54], [9.547, 1.274, 6.693], [10.088, 0.221, 9.351], [8.983, 2.5, 1.251], [2.629, 8.671, 0.178], [1.229, 3.482, 2.625], [0.717, 5.936, 0.278], [7.121, 10.921, 6.389], [8.152, 6.282, 8.265], [9.228, 7.127, 5.733], [8.312, 10.685, 1.335], [7.614, 1.066, 9.574], [4.059, 3.177, 2.41], [8.429, 3.875, 6.436], [4.209, 10.43, 5.884], [2.958, 0.543, 2.65], [4.034, 5.369, 4.381], [3.733, 2.192, 5.481], [8.954, 7.41, 2.496], [9.326, 9.335, 7.268], [5.687, 5.351, 7.297], [2.663, 6.606, 8.349], [3.476, 6.299, 1.812], [6.905, 3.24, 2.565], [6.096, 4.048, 9.777], [0.726, 7.293, 6.476], [3.601, 9.225, 8.397], [10.851, 8.953, 1.27], [6.515, 5.615, 1.848], [2.247, 0.912, 8.355], [0.689, 3.461, 8.39], [2.933, 4.385, 10.318]], "Sn": [[1.546, 10.058, 1.88], [2.708, 0.736, 6.376], [5.461, 4.454, 3.334], [10.596, 4.513, 9.936], [7.362, 4.397, 8.14], [2.321, 8.284, 7.185], [8.248, 4.408, 1.678], [5.763, 2.075, 9.56], [7.596, 1.343, 2.332], [4.472, 1.281, 1.559], [3.087, 7.071, 3.67], [6.936, 7.457, 2.706]], "Zn": [[2.29, 2.776, 9.349], [1.66, 7.266, 10.021], [0.297, 4.609, 3.936], [10.267, 3.085, 7.021], [9.269, 9.426, 2.445], [4.75, 3.607, 6.451], [10.056, 7.068, 0.86], [5.278, 6.635, 5.878], [9.372, 1.897, 10.267], [10.544, 9.565, 10.397], [0.095, 2.075, 1.635], [0.584, 10.672, 8.144]], "Zr": [[8.466, 0.071, 8.002], [9.933, 7.452, 7.909], [3.232, 10.584, 9.934]]}}, "structure_relaxed_by_dft": {"cubic_cell_side_angstrom": 10.909, "positions_angstrom": {"In": [[6.755, 10.301, 10.869], [10.397, 0.604, 4.717], [5.275, 9.862, 4.231], [4.47, 7.876, 0.739], [5.463, 9.754, 7.497], [1.555, 5.069, 7.222], [0.139, 7.828, 4.519], [2.258, 4.718, 1.245], [7.291, 7.36, 9.855], [7.321, 2.046, 5.686], [4.305, 5.314, 9.032], [8.085, 8.942, 5.535], [2.561, 2.337, 3.781], [8.494, 5.35, 5.047]], "O": [[7.233, 9.228, 3.639], [8.972, 3.501, 9.064], [1.543, 0.125, 0.124], [6.121, 8.401, 6.056], [6.045, 3.514, 4.992], [4.829, 8.149, 3.019], [7.049, 9.373, 8.97], [1.441, 10.028, 6.452], [9.862, 9.529, 4.388], [3.794, 1.757, 10.563], [6.69, 6.174, 4.35], [0.054, 5.934, 8.606], [0.187, 0.49, 2.677], [4.96, 0.397, 8.821], [6.337, 2.592, 7.589], [8.528, 1.383, 4.083], [5.77, 0.67, 3.076], [6.245, 1.539, 0.637], [0.369, 2.886, 10.842], [1.923, 8.811, 3.452], [0.752, 8.687, 8.804], [5.251, 6.938, 9.934], [9.346, 7.96, 9.971], [0.165, 4.421, 5.795], [9.35, 4.636, 3.309], [1.193, 6.282, 3.632], [1.203, 1.586, 5.246], [8.986, 5.4, 0.158], [3.305, 3.922, 7.677], [3.454, 7.559, 5.648], [6.667, 8.274, 0.84], [4.681, 10.238, 0.534], [9.53, 1.264, 6.673], [10.058, 0.226, 9.333], [8.99, 2.495, 1.238], [2.618, 8.676, 0.202], [1.243, 3.459, 2.616], [0.71, 5.926, 0.293], [7.101, 10.905, 6.36], [8.15, 6.27, 8.256], [9.225, 7.137, 5.735], [8.317, 10.673, 1.315], [7.588, 1.06, 9.562], [4.057, 3.174, 2.399], [8.4, 3.852, 6.42], [4.188, 10.4, 5.878], [2.973, 0.516, 2.651], [4.044, 5.366, 4.376], [3.744, 2.164, 5.46], [8.959, 7.391, 2.521], [9.329, 9.339, 7.269], [5.685, 5.35, 7.296], [2.658, 6.605, 8.356], [3.469, 6.298, 1.807], [6.907, 3.236, 2.557], [6.082, 4.049, 9.768], [0.726, 7.288, 6.474], [3.599, 9.214, 8.402], [10.828, 8.939, 1.281], [6.502, 5.614, 1.84], [2.216, 0.901, 8.355], [0.675, 3.464, 8.364], [2.932, 4.371, 10.3]], "Sn": [[1.547, 10.029, 1.875], [2.701, 0.742, 6.381], [5.466, 4.448, 3.323], [10.569, 4.518, 9.921], [7.346, 4.39, 8.123], [2.324, 8.275, 7.183], [8.245, 4.404, 1.667], [5.741, 2.076, 9.543], [7.596, 1.343, 2.316], [4.471, 1.281, 1.559], [3.091, 7.063, 3.672], [6.938, 7.443, 2.714]], "Zn": [[2.243, 2.755, 9.366], [1.651, 7.262, 10.022], [0.323, 4.576, 3.923], [10.243, 3.069, 7.006], [9.248, 9.424, 2.457], [4.722, 3.615, 6.423], [10.058, 7.06, 0.883], [5.291, 6.616, 5.867], [9.352, 1.888, 10.248], [10.504, 9.566, 10.396], [0.113, 2.053, 1.61], [0.55, 10.645, 8.103]], "Zr": [[8.437, 0.08, 7.983], [9.917, 7.449, 7.9], [3.207, 10.572, 9.93]]}}, "run_times": ["r²SCAN response to a field in our DFT code, 4 runs (102 to 104 atoms): 31 to 39 s each on one H100."]}